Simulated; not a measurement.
{"formula": "SrSnO3", "space_group": "Pnma", "property": "lattice thermal conductivity", "of": {"temperature_K": 600}, "method": {"name": "the phonons' Boltzmann equation with three-phonon, four-phonon and isotope scattering, and wave-like tunnelling between branches, on forces from r²SCAN", "program": "The DFT code, phono3py 4.13 and FourPhonon 1.3, with our own scripts for the force constants", "known_error": "In our test of r²SCAN near 300 K on 7 crystals with such strongly damped phonons, it was typically a factor of 1.4 from the measured value, and mostly too low."}, "notes": ["The conductivity is a mean over directions, for the perfect lattice as it is at 0 K, whether or not that survives to this temperature.", "The force constants were fitted to the forces in 70 randomly displaced supercells, with Born charges found by perturbation theory with r²SCAN.", "The strongest bonds set the cubic forces' share, which says little of a loosely held atom.", "The carriers' medians are weighted by the heat that each mode carries, and that of the free path needn't be the product of the other two. These medians follow whichever modes still carry the heat, so more scattering can raise them.", "Branches are counted from the lowest at each wavevector.", "The phonons' mesh has 405 wavevectors, and a listed mode's share of the heat is that of all its equivalent wavevectors together. The modes nearest Γ also stand for the longer waves that the mesh misses, so their shares, and those of the lowest frequencies, depend on the mesh. The four-phonon rates are sampled at random, so the lifetime and share of a mode that is scattered mostly that way can be far off.", "Tunnelling between branches is in the conductivity, and is left out of the shares of the heat and of the medians. Tunnelling isn't calculated again for any figure in grains, with one isotope or without four-phonon scattering.", "The grains' walls are taken to scatter every phonon.", "Wavevectors q are in the reciprocal axes of the conventional cell.", "The values leave out spin–orbit coupling.", "The remaining notes are on the crystal's structure and ground state.", "The gap in r²SCAN is typically 20 to 30% too narrow, by our tests."], "caution": "Some of these results are doubtful; see the notes after them.", "values": {"conductivity_W_per_m_K": 2.7, "conductivity_by_axis_W_per_m_K": {"a": 2.7, "b": 2.7, "c": 2.6}, "isotopically_pure_conductivity_W_per_m_K": 2.7, "conductivity_in_100_nm_grains_W_per_m_K": 2.3, "lattice_thermal_diffusivity_mm2_per_s": 0.91, "isochoric_heat_capacity_MJ_per_m3_K": 2.94, "heat_carriers": {"median_free_path_nm": 11, "median_speed_km_per_s": 3.2, "median_lifetime_ps": 3.7, "percent_of_heat_capacity_that_carries_half_the_heat": 0.63}, "frequency_below_which_heat_is_carried_cm-1": {"50%": 68, "90%": 391}, "percent_of_heat_by_frequency_cm-1": {"0 to 100": 64, "100 to 200": 15, "200 to 300": 7, "300 to 400": 4, "400 to 500": 1, "500 to 600": 7, "over 600": 2}, "percent_of_heat_by_branch": {"1": 17, "2": 23, "3": 23, "4": 1, "5": 1, "6": 0, "7 to 60": 34}, "modes_that_carry_the_most_heat": [{"branch": 3, "at": "q = (1/9, 0, 0)", "equivalent_wavevectors": 2, "frequency_cm-1": 41, "speed_km_per_s": 6.2, "lifetime_ps": 17, "percent_of_heat": 3.9}, {"branch": 3, "at": "q = (0, 0, 1/9)", "equivalent_wavevectors": 2, "frequency_cm-1": 41, "speed_km_per_s": 6.2, "lifetime_ps": 16, "percent_of_heat": 3.7}, {"branch": 3, "at": "q = (1/9, 1/5, 0)", "equivalent_wavevectors": 4, "frequency_cm-1": 68, "speed_km_per_s": 6.1, "lifetime_ps": 6.7, "percent_of_heat": 3.2}, {"branch": 3, "at": "q = (0, 1/5, 1/9)", "equivalent_wavevectors": 4, "frequency_cm-1": 68, "speed_km_per_s": 6.2, "lifetime_ps": 6.2, "percent_of_heat": 3.1}, {"branch": 3, "at": "q = (1/9, 1/5, 1/9)", "equivalent_wavevectors": 8, "frequency_cm-1": 79, "speed_km_per_s": 5.7, "lifetime_ps": 3.8, "percent_of_heat": 2.7}, {"branch": 2, "at": "q = (1/9, 0, 0)", "equivalent_wavevectors": 2, "frequency_cm-1": 25, "speed_km_per_s": 3.8, "lifetime_ps": 26, "percent_of_heat": 2.3}, {"branch": 2, "at": "q = (0, 0, 1/9)", "equivalent_wavevectors": 2, "frequency_cm-1": 24, "speed_km_per_s": 3.7, "lifetime_ps": 26, "percent_of_heat": 2.2}, {"branch": 3, "at": "q = (0, 1/5, 0)", "equivalent_wavevectors": 2, "frequency_cm-1": 53, "speed_km_per_s": 6.2, "lifetime_ps": 6.7, "percent_of_heat": 2.2}], "heat_capacity_weighted_anharmonic_linewidth_percent_of_frequency": 6.1, "cubic_forces_at_classical_thermal_displacements_percent_of_harmonic": 22, "four_phonon_percent_of_heat_carrying_phonons_scattering": 17, "tunnelling_percent_of_conductivity": 23}, "structure": {"cell": {"a": 5.73, "b": 8.087, "c": 5.721}, "sites": [["Sr", "4c", 0.0268, 0.25, 0.4944], ["Sn", "4a", 0, 0, 0], ["O", "4c", 0.4865, 0.25, 0.5673], ["O", "8d", 0.2178, 0.5354, 0.7174]], "relaxed_in": "r²SCAN", "starting_structure": "a measured one from the Crystallography Open Database"}, "ground_state": {"method": "r²SCAN", "program": "dft", "energy_above_hull_meV_per_atom": 0, "magnetic_order": "none"}, "notes_on_the_results": {"notes": ["The conductivity would be 18% higher without four-phonon scattering, and 1% lower in the relaxation-time approximation.", "Our own correction for the longest sound waves, which phono3py's mesh samples poorly, gives 12% of the conductivity.", "At 600 K its phonons are strongly damped. Heat then also shifts their frequencies, which is left out, and can change the value by a third or more.", "A separate calculation of its harmonic spectrum, by frozen waves, found no imaginary mode at its own wavevectors."]}, "run_times": {"this_property": ["Drawing of randomly displaced supercells: 2 s on 4 vCPUs (AMD EPYC).", "r²SCAN single point, 74 runs: from 8 s (60 atoms, 2×2×2 k-mesh) to 23 s (100 atoms, 9 k-points) on 16 vCPUs (AMD EPYC), summing to 16 min.", "r²SCAN DFPT permittivity and Born charges with their ground state (20 atoms, 72 k-points, further k-points of its own for the field's response): 45 s on 16 vCPUs (Intel Xeon).", "phono3py and FourPhonon, phonon Boltzmann transport with three-phonon scattering and randomly sampled four-phonon processes, after a fit of force constants to given forces (20 atoms, 405 three-phonon q-points): 5.0 min on 16 vCPUs (AMD EPYC).", "Together these used 5.8 vCPU-hours."]}}